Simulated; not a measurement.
{"formula": "CuGa2AsSe2", "space_group": "I-4m2", "property": "point defect", "of": {"defect": "Cu on Ga's site"}, "method": {"name": "r²SCAN supercell at one k-point, searched from several starting structures in PBEsol, corrected for its size, and set against HSE06's band edges", "program": "VASP 6.6.1, with our DFT code for the band edges and the permittivity, and pydefect 0.10.1 for the correction", "known_error": "This sort of defect wasn't checked systematically, but donors' levels deeper than 0.1 eV were 0.4 eV from measured ones on average, and anion vacancies' 0.6 eV; formation energies were 0.5 eV off for Schottky and Frenkel pairs, nearly all in halides, and a like calculation of neutral oxygen vacancies was 0.8 eV off."}, "notes": ["Charges from 0 to −4 were calculated, in a supercell of 54 atoms whose images lie 11.9 Å apart. There, at one mean-value k-point, away from Γ, VASP relaxed 14 defect structures with PBEsol, and then, with r²SCAN, the best at each charge that the defect held. A relaxation stops, often at its first step in the second functional, once it is predicted to gain under 4 meV more in the first or 8 meV in the second, and that gain is counted. One that runs out of steps may have up to 50 meV left. The size correction (after Kumagai and Oba) uses a static permittivity of 11.2 to 12.2 by axis, from our DFT code's perturbation theory with r²SCAN. That functional gives this crystal a direct gap of only 0.19 eV, so the permittivity is a rough one, from a coarse k-mesh that avoids the points of high symmetry.", "The remaining notes are on the crystal's structure and ground state.", "r²SCAN puts Cu's and Ag's filled d levels too high, so such a compound's gap is typically 0.6 to 1.1 eV too narrow, and can close."], "caution": "Some of these results are doubtful; see the notes after them.", "structure": {"cell": {"a": 3.963, "c": 16.921}, "sites": [["Cu", "2a", 0, 0, 0], ["Ga", "4e", 0, 0, 0.3337], ["As", "2c", 0, 0.5, 0.25], ["Se", "4f", 0, 0.5, 0.5803]], "relaxed_in": "r²SCAN", "starting_structure": "a calculated one, made by putting other elements into a structure from the Materials Project or the Crystallography Open Database and relaxing it with the learned potential PET-OMat"}, "values": {"host_band_gap_eV": 0.89, "stable_charges": [0, -1, -2], "further_charges_may_be_stable": true, "transition_levels": [{"charges": "0/-1", "above_valence_band_eV": 0.06, "below_conduction_band_eV": 0.82, "kind": "probably a shallow acceptor"}, {"charges": "-1/-2", "above_valence_band_eV": 0.45, "below_conduction_band_eV": 0.44}], "formation_energy_with_fermi_level_at_valence_band_top_eV": {"0": 1.22, "-1": 1.28, "-2": 1.73}, "formation_energy_with_fermi_level_in_mid_gap_eV": 0.84, "growth_for_these_energies": {"favours_the_defect": "most", "chemical_potentials_from_elements_at_0_K_eV": {"Cu": 0.0, "Ga": -0.91}, "in_equilibrium_with": ["the phases into which the crystal would decompose, in its place", "elemental As", "elemental Cu", "solid CuGaSe₂ from the Materials Project"]}, "opposite_growth": {"chemical_potentials_from_elements_at_0_K_eV": {"Cu": 0.0, "Ga": -0.47}, "in_equilibrium_with": ["the phases into which the crystal would decompose, in its place", "solid GaAs from the Materials Project", "solid GaSe from the Materials Project"], "adds_to_formation_energy_eV": 0.43}, "unpaired_electrons": {"0": 0, "-1": 1, "-2": 0}}, "ground_state": {"method": "r²SCAN", "program": "our DFT code", "energy_above_hull_meV_per_atom": 12, "magnetic_order": "none"}, "notes_on_the_results": {"notes": ["Aligned by the mean electrostatic potential, HSE06's valence-band top lies 0.51 eV below r²SCAN's, and its conduction-band bottom 0.19 eV above r²SCAN's, whose gap is 0.19 eV with the supercell's settings. Unless it is said below, a deep level stays put while those edges move, so its depth changes by that edge's shift.", "At a charge of 0 and −1 the hole has a wide orbital made of the band's own states, so that hole's energy is counted from the valence-band top, and moves with it from r²SCAN to HSE06.", "At a charge of −2, it has 2 As at 2.35 Å and 2 Se at 2.41 Å, where Ga had 2 As at 2.44 Å and 2 Se at 2.46 Å. At a charge of −1, with one unpaired electron and 45% of the atoms' spin on three Cu, one Se and one As, it has 2 As at 2.36 Å and 2 Se at 2.40 Å, where Ga had 2 As at 2.44 Å and 2 Se at 2.46 Å. At a charge of 0, it has 2 As at 2.36 Å and 2 Se at 2.38 to 2.41 Å, where Ga had 2 As at 2.44 Å and 2 Se at 2.46 Å.", "These energies put the crystal 12 meV per atom above its competing phases of other formulas, which is within the functional's error, so it is taken as level with them, which narrows the chemical potentials' range or fixes them.", "The following capture's numbers are only for information, and aren't settled, since a carrier has a wide orbital, which so small a cell confines. At a charge of −2 the defect can capture a hole from the valence-band top, which frees 0.45 eV. The atoms then move, by 0.9 amu^½ Å in mass-weighted distance, and give 0.04 eV to phonons, so the emission peaks at 0.40 eV. Of that relaxation, 0.03 eV is the correction for the cell's size, mostly for the ions' polarisation beyond it. The motion and its forces are only those within the cell. They relax too little within the cell for the phonons' energy to be told from noise, but by a classical estimate the band is 0.11 eV wide at half its height at 300 K. As it came, that energy is 24 meV, for a Huang–Rhys factor of 1.8, which is only for information. The two states' parabolas cross 0.96 eV up, which is the classical barrier to capture without light. Any error in HSE06's gap passes into these energies.", "Where Cu has a partly filled d or f shell, its levels are less sure, since r²SCAN misplaces such a shell. No run was made at a positive charge, since the search stops where PBEsol shows no level of the defect's own for more holes, so such a state isn't ruled out.", "These further numbers aren't settled. At a charge of −1 the search for a trapped hole found one that is bound by 0.21 eV, but only 24% of it lies on its leading atom. The distortion that traps the hole costs 0.66 eV, so that its light would peak at 0.01 eV.", "With the Fermi level less than 0.02 eV below the conduction-band bottom its energy is below zero, so it would form until it had pushed the Fermi level back.", "The level (0/−1) is probably shallow, since nearly all of its depth is the correction for the cell's size. Only the nearest neighbours are listed, so longer bonds may be left out."]}, "run_times": {"this_property": ["Our DFT code, r²SCAN single point (6 atoms, 64 k-points): 6 s on 4 vCPUs (AMD EPYC).", "Our DFT code, HSE06 single point with band energies, 2 runs (6 atoms, 147 k-points): 45 s (bands at 1 k-point) and 72 s (bands at 3 k-points) on 16 vCPUs (AMD EPYC).", "Our DFT code, HSE06 single point (6 atoms, 147 k-points): 40 s on 16 vCPUs (AMD EPYC).", "Our DFT code, r²SCAN single point with band energies (6 atoms, 144 k-points, bands at 4 k-points): 8 s on 4 vCPUs (AMD EPYC).", "Our DFT code, r²SCAN DFPT permittivity and Born charges with their ground state (6 atoms, 64 k-points): 4.4 min on 4 vCPUs (AMD EPYC).", "Our DFT code, r²SCAN DFPT Γ-point phonons with their ground state (6 atoms, 64 k-points): 14 min on 4 vCPUs (AMD EPYC).", "pydefect, finite-size charge corrections, 17 runs: 2 to 3 s each on 4 vCPUs, summing to 37 s.", "Its runs, timed or not, include those on the perfect crystal, and any on an element, but not those behind its hull of competing phases."]}}